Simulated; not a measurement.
{"formula": "LaAlTe3", "space_group": "Pnma", "property": "electric field gradients and quadrupole couplings", "method": {"name": "r²SCAN+rVV10", "program": "dft", "known_error": "In our tests on 74 crystals, 83 quadrupole couplings of various elements lay typically 10% from the measured ones, and within 25% four times in five, though small ones can be far off."}, "notes": ["The gradients are for atoms at rest. Vzz is the tensor's principal value of largest size. A coupling is the size of eQVzz/h, for the isotope's tabulated quadrupole moment Q (Stone, IAEA, INDC(NDS)-0833, 2021). A site's number counts its element's sites in the structure's order.", "Spin–orbit coupling is left out, which can move the gradients at and beside Te. In our tests it moved some heavy elements' by next to nothing, and Bi's in Bi₂Se₃ by over half.", "The remaining notes are on the crystal's structure and ground state.", "Without spin–orbit coupling, a narrow gap in r²SCAN+rVV10 of a compound of Sb, Te, Hg or Tl can be too wide as well as too narrow.", "With spin–orbit coupling a gap in r²SCAN+rVV10 is usually too narrow, so it needn't be nearer the real one than the gap without."], "values": {"sites": {"La": {"Vzz_1e21_V_per_m2": -4.55, "asymmetry": 0.46, "isotope": "139La", "quadrupole_coupling_size_MHz": 22.7, "highest_NQR_line_MHz": 4.75}, "Al": {"Vzz_1e21_V_per_m2": 2.11, "asymmetry": 0.23, "Vzz_axis": "towards a neighbouring Te", "isotope": "27Al", "quadrupole_coupling_size_MHz": 7.47, "highest_NQR_line_MHz": 2.22}, "Te1": {"Vzz_1e21_V_per_m2": 25.7, "asymmetry": 0.75}, "Te2": {"Vzz_1e21_V_per_m2": 22.9, "asymmetry": 0.13}}}, "structure": {"cell": {"a": 8.009, "b": 10.404, "c": 7.194}, "sites": [["La", "4c", 0.1193, 0.25, 0.4525], ["Al", "4a", 0, 0, 0], ["Te", "4c", 0.4892, 0.25, 0.6235], ["Te", "8d", 0.1758, 0.5512, 0.6757]], "relaxed_in": "r²SCAN+rVV10", "starting_structure": "a calculated one from the Alexandria database"}, "ground_state": {"method": "r²SCAN+rVV10", "program": "dft", "energy_above_hull_meV_per_atom": 78, "magnetic_order": "none"}, "notes_on_the_results": {"notes": ["By Löwdin's projections, Al's p orbital along the axis of Vzz holds 0.59 electrons, and the two across it 0.66 each on average. These counts move charge from anions to cations, so they compare only between sites with like neighbours, and to about 0.03 electron. In our tests an imbalance of under 0.2 electron followed the gradient poorly."]}, "run_times": {"this_property": ["r²SCAN+rVV10 single point with electric field gradients (20 atoms, 72 k-points): 22 s on 16 vCPUs (Intel Xeon).", "r²SCAN+rVV10 single point (20 atoms, 72 k-points): 30 s on 16 vCPUs (Intel Xeon).", "Together these used 14 vCPU-minutes."]}}